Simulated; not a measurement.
{"series": "Ions by the loss of X from S(O)X2, in the gas", "what_changes": "the ligand X", "about": "These values are gathered from the members' own records, and the series may have further members that aren't given here. A pair of members is compared in the methods that have both. The methods disagree on it if two put it in opposite orders, each by more than any stated margin, and it's otherwise too close to tell if one is within that margin. Signs are counted likewise. A percentage is null where the mean size is within the margin. Agreement between methods doesn't show that they're right.", "quantities": [{"quantity": "the threshold at 0 K of dissociative attachment, with the electron on what is lost, in eV", "methods_and_checks": ["A threshold is the least energy that an electron has to bring for the parts at rest, with no barrier or resonance calculated, and a negative one means that the step gives out energy. Single points in PySCF, in a triple-zeta basis with diffuse functions (quadruple zeta for CCSD(T)), on ωB97X-D3(BJ) structures, with a shared spin–orbit shift and, unless the value is vertical, zero-point energy. A member may never have been made. Each ion has the lowest form that any start reached. Other isomers weren't searched for, and may lie lower. Thresholds of attachment aren't checked against measurements."], "members": [{"member": "e⁻ + S(O)H2 → S(O)H + H⁻ (X = H)", "ωB97M-V": 1.6, "PBE0-D3(BJ)": 1.71, "r²SCAN-D4": 1.62, "B2GP-PLYP-D3(BJ)": 1.81, "CCSD(T)": 1.69}, {"member": "e⁻ + SOF2 → SOF + F⁻ (X = F)", "ωB97M-V": 0.68, "PBE0-D3(BJ)": 0.65, "r²SCAN-D4": 0.68, "B2GP-PLYP-D3(BJ)": 0.52, "CCSD(T)": 0.64}, {"member": "e⁻ + SOCl2 → SOCl + Cl⁻ (X = Cl)", "ωB97M-V": -1.42, "PBE0-D3(BJ)": -1.33, "r²SCAN-D4": -1.32, "B2GP-PLYP-D3(BJ)": -1.42, "CCSD(T)": -1.39}, {"member": "e⁻ + SOBr2 → SOBr + Br⁻ (X = Br)", "ωB97M-V": -1.73, "PBE0-D3(BJ)": -1.61, "r²SCAN-D4": -1.6, "B2GP-PLYP-D3(BJ)": -1.66, "CCSD(T)": -1.69}, {"member": "e⁻ + SOI2 → SOI + I⁻ (X = I)", "ωB97M-V": -2.03, "PBE0-D3(BJ)": -1.88, "r²SCAN-D4": -1.89, "B2GP-PLYP-D3(BJ)": -1.86, "CCSD(T)": -1.94}], "agreement": {"margin": 0.05, "all methods": {"on_each_member's_sign": {"agree": 5, "disagree": 0}, "on_each_pair's_order": {"agree": 10, "disagree": 0}}, "PBE0-D3(BJ) against ωB97M-V": {"on_each_member's_sign": {"agree": 5, "disagree": 0}, "on_each_pair's_order": {"agree": 10, "disagree": 0}, "mean_difference": 0.088, "mean_absolute_difference_as_percent_of_the_mean_size": 6.7, "mean_absolute_difference_in_changes_between_members_as_percent_of_their_mean_size": 4.0}, "r²SCAN-D4 against ωB97M-V": {"on_each_member's_sign": {"agree": 5, "disagree": 0}, "on_each_pair's_order": {"agree": 10, "disagree": 0}, "mean_difference": 0.078, "mean_absolute_difference_as_percent_of_the_mean_size": 5.2, "mean_absolute_difference_in_changes_between_members_as_percent_of_their_mean_size": 4.0}, "B2GP-PLYP-D3(BJ) against ωB97M-V": {"on_each_member's_sign": {"agree": 5, "disagree": 0}, "on_each_pair's_order": {"agree": 10, "disagree": 0}, "mean_difference": 0.058, "mean_absolute_difference_as_percent_of_the_mean_size": 8.2, "mean_absolute_difference_in_changes_between_members_as_percent_of_their_mean_size": 9.4}, "CCSD(T) against ωB97M-V": {"on_each_member's_sign": {"agree": 5, "disagree": 0}, "on_each_pair's_order": {"agree": 10, "disagree": 0}, "mean_difference": 0.042, "mean_absolute_difference_as_percent_of_the_mean_size": 3.9, "mean_absolute_difference_in_changes_between_members_as_percent_of_their_mean_size": 3.3}}}, {"quantity": "the threshold at 0 K of dissociative ionisation, in eV", "methods_and_checks": ["A threshold is the least energy that an electron has to bring for the parts at rest, with no barrier or resonance calculated, and a negative one means that the step gives out energy. Single points in PySCF, in a triple-zeta basis with diffuse functions (quadruple zeta for CCSD(T)), on ωB97X-D3(BJ) structures, with a shared spin–orbit shift and, unless the value is vertical, zero-point energy. A member may never have been made. Each ion has the lowest form that any start reached. Other isomers weren't searched for, and may lie lower. The check that follows covers only the members that are marked as within it. On 16 measured thresholds of dissociative ionisation (of halomethanes, three hydrides and three carbonyls), ωB97M-V is off by a mean of 0.25 eV (2.1%), which passes the limit of 3% that was set beforehand, as do its trends."], "members": [{"member": "e⁻ + S(O)H2 → S(O)H⁺ + H + 2 e⁻ (X = H)", "ωB97M-V": 12.34, "PBE0-D3(BJ)": 12.52, "r²SCAN-D4": 12.55, "B2GP-PLYP-D3(BJ)": 12.31, "CCSD(T)": 12.31}, {"member": "e⁻ + SOF2 → SOF⁺ + F + 2 e⁻ (X = F)", "ωB97M-V": 13.76, "PBE0-D3(BJ)": 13.84, "r²SCAN-D4": 13.9, "B2GP-PLYP-D3(BJ)": 13.68, "CCSD(T)": 13.7}, {"member": "e⁻ + SOCl2 → SOCl⁺ + Cl + 2 e⁻ (X = Cl)", "ωB97M-V": 11.67, "PBE0-D3(BJ)": 11.85, "r²SCAN-D4": 11.85, "B2GP-PLYP-D3(BJ)": 11.6, "CCSD(T)": 11.59}, {"member": "e⁻ + SOBr2 → SOBr⁺ + Br + 2 e⁻ (X = Br)", "ωB97M-V": 10.88, "PBE0-D3(BJ)": 11.14, "r²SCAN-D4": 11.16, "B2GP-PLYP-D3(BJ)": 10.91, "CCSD(T)": 10.88}], "agreement": {"margin": 0.05, "all methods": {"on_each_member's_sign": {"agree": 4, "disagree": 0}, "on_each_pair's_order": {"agree": 6, "disagree": 0}}, "PBE0-D3(BJ) against ωB97M-V": {"on_each_member's_sign": {"agree": 4, "disagree": 0}, "on_each_pair's_order": {"agree": 6, "disagree": 0}, "mean_difference": 0.175, "mean_absolute_difference_as_percent_of_the_mean_size": 1.4, "mean_absolute_difference_in_changes_between_members_as_percent_of_their_mean_size": 5.8}, "r²SCAN-D4 against ωB97M-V": {"on_each_member's_sign": {"agree": 4, "disagree": 0}, "on_each_pair's_order": {"agree": 6, "disagree": 0}, "mean_difference": 0.203, "mean_absolute_difference_as_percent_of_the_mean_size": 1.7, "mean_absolute_difference_in_changes_between_members_as_percent_of_their_mean_size": 4.8}, "B2GP-PLYP-D3(BJ) against ωB97M-V": {"on_each_member's_sign": {"agree": 4, "disagree": 0}, "on_each_pair's_order": {"agree": 6, "disagree": 0}, "mean_difference": -0.0375, "mean_absolute_difference_as_percent_of_the_mean_size": 0.4, "mean_absolute_difference_in_changes_between_members_as_percent_of_their_mean_size": 4.0}, "CCSD(T) against ωB97M-V": {"on_each_member's_sign": {"agree": 4, "disagree": 0}, "on_each_pair's_order": {"agree": 6, "disagree": 0}, "mean_difference": -0.0425, "mean_absolute_difference_as_percent_of_the_mean_size": 0.3, "mean_absolute_difference_in_changes_between_members_as_percent_of_their_mean_size": 2.9}}}, {"quantity": "the threshold at 0 K of dissociative attachment, with the electron on what remains, in eV", "methods_and_checks": ["A threshold is the least energy that an electron has to bring for the parts at rest, with no barrier or resonance calculated, and a negative one means that the step gives out energy. Single points in PySCF, in a triple-zeta basis with diffuse functions (quadruple zeta for CCSD(T)), on ωB97X-D3(BJ) structures, with a shared spin–orbit shift and, unless the value is vertical, zero-point energy. A member may never have been made. Each ion has the lowest form that any start reached. Other isomers weren't searched for, and may lie lower. Thresholds of attachment aren't checked against measurements."], "members": [{"member": "e⁻ + S(O)H2 → S(O)H⁻ + H (X = H)", "ωB97M-V": 1.15, "PBE0-D3(BJ)": 1.17, "r²SCAN-D4": 1.21, "B2GP-PLYP-D3(BJ)": 1.12, "CCSD(T)": 1.14}, {"member": "e⁻ + SOF2 → SOF⁻ + F (X = F)", "ωB97M-V": 2.68, "PBE0-D3(BJ)": 2.66, "r²SCAN-D4": 2.8, "B2GP-PLYP-D3(BJ)": 2.59, "CCSD(T)": 2.63}, {"member": "e⁻ + SOCl2 → SOCl⁻ + Cl (X = Cl)", "note": "The singlet of SOCl⁻ lies too close to its triplet to be sure of its spin.", "ωB97M-V": 0.36, "PBE0-D3(BJ)": 0.45, "r²SCAN-D4": 0.45, "B2GP-PLYP-D3(BJ)": 0.19, "CCSD(T)": 0.28}, {"member": "e⁻ + SOBr2 → SOBr⁻ + Br (X = Br)", "note": "The singlet of SOBr⁻ lies too close to its triplet to be sure of its spin.", "ωB97M-V": -0.52, "PBE0-D3(BJ)": -0.27, "r²SCAN-D4": -0.23, "B2GP-PLYP-D3(BJ)": -0.5, "CCSD(T)": -0.49}], "agreement": {"margin": 0.05, "all methods": {"on_each_member's_sign": {"agree": 4, "disagree": 0}, "on_each_pair's_order": {"agree": 6, "disagree": 0}}, "PBE0-D3(BJ) against ωB97M-V": {"on_each_member's_sign": {"agree": 4, "disagree": 0}, "on_each_pair's_order": {"agree": 6, "disagree": 0}, "mean_difference": 0.085, "mean_absolute_difference_as_percent_of_the_mean_size": 8.1, "mean_absolute_difference_in_changes_between_members_as_percent_of_their_mean_size": 8.5}, "r²SCAN-D4 against ωB97M-V": {"on_each_member's_sign": {"agree": 4, "disagree": 0}, "on_each_pair's_order": {"agree": 6, "disagree": 0}, "mean_difference": 0.14, "mean_absolute_difference_as_percent_of_the_mean_size": 11.9, "mean_absolute_difference_in_changes_between_members_as_percent_of_their_mean_size": 6.9}, "B2GP-PLYP-D3(BJ) against ωB97M-V": {"on_each_member's_sign": {"agree": 4, "disagree": 0}, "on_each_pair's_order": {"agree": 6, "disagree": 0}, "mean_difference": -0.0675, "mean_absolute_difference_as_percent_of_the_mean_size": 6.6, "mean_absolute_difference_in_changes_between_members_as_percent_of_their_mean_size": 6.1}, "CCSD(T) against ωB97M-V": {"on_each_member's_sign": {"agree": 4, "disagree": 0}, "on_each_pair's_order": {"agree": 6, "disagree": 0}, "mean_difference": -0.0275, "mean_absolute_difference_as_percent_of_the_mean_size": 3.6, "mean_absolute_difference_in_changes_between_members_as_percent_of_their_mean_size": 3.6}}}]}